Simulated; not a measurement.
{"what": "the O 1s, Zr 3d and Hf 4f XPS lines at a defect", "defect": "interstitial H", "place": "4.0 Å into the orthorhombic Hf₀.₅Zr₀.₅O₂ from interface 2, orthorhombic Hf₀.₅Zr₀.₅O₂(100) over amorphous SiO₂", "stack": "orthorhombic Hf₀.₅Zr₀.₅O₂(100) on amorphous SiO₂", "series": ["XPS lines: interstitial H in a stack of orthorhombic Hf₀.₅Zr₀.₅O₂(100) on amorphous SiO₂, by its depth at interface 2, orthorhombic Hf₀.₅Zr₀.₅O₂(100) over amorphous SiO₂"], "model": "The clean cell has 261 atoms and is 11.3 × 11.3 Å in the plane. It repeats 13 Å of orthorhombic Hf₀.₅Zr₀.₅O₂ and 13 Å of amorphous SiO₂, with no vacuum. The periodic stack has 13 Å of orthorhombic Hf₀.₅Zr₀.₅O₂(100), at its own lattice, and 13 Å of amorphous SiO₂, with two abrupt interfaces and no hydrogen. The crystal's longest axis is normal to the interfaces, so it is polarised along them, and not across them. The glass was melted and quenched between the crystal's faces, with springs to keep the crystal whole, on the learned potential NEP89, and then annealed on the learned potential PET-MAD, while a restraint kept the layers from polarising along the normal. This one was chosen from 8 that r²SCAN relaxed, by their energies, gaps, built-in fields and odd coordinations. It was made with Hf, of which Zr then replaced half, in an ordered pattern. r²SCAN aged it by keeping whichever of 252 local disturbances lowered it, and relaxed its atoms and its period. It is one model of many possible local structures.", "method": "XPS binding energies by ΔSCF in VASP 6.6.1, with plane waves to 420 eV and PAW potentials, in the screened hybrid HSE06, the meta-GGA r²SCAN and the GGA PBEsol, each self-consistent. A binding energy is the total energy with one core electron taken from one atom, less the ground state's, with the atoms held. The valence electrons relax about the hole. The hole is spherical and has no spin, and the other core electrons are frozen, so there are no multiplets, spin–orbit splittings, satellites or widths. The structures were relaxed beforehand in our DFT code's HSE06. The runs have the one k-point (¼, ¼, ¼). The electron leaves the cell, and the hole's periodic images are removed by this study's own solution of Komsa and Pasquarello's model, with the layers' calculated optical permittivities. That leaves a lone hole at its nearest interface, with the thick layer on each side going on for ever, and with any layer of under 8.5 Å between them as it is. No layer has free carriers. The defect has the lowest form that a search found near its site, from starts that were built by rule or proposed by learned potentials. It's named as it was built, and its bonds show what it became. Only a few of the added and near atoms have a hole. Most near ones were picked for a bond to an added atom or for the largest change of their potential in our DFT code, so they aren't typical. Each charge has the spin that a search for lower electronic states found in our DFT code, and keeps it with the hole. Of the charges that stayed at the defect, those given are up to three that HSE06 has lowest as the Fermi level crosses the gap of orthorhombic Hf₀.₅Zr₀.₅O₂, with the one at its top, and the neutral one of a bare O vacancy. None under −4 was tried, and those over +4 only for some impurities and added protons. The defect's own images are removed by that model too, with static permittivities, and its cell is lined up with the clean stack at the far atoms. The PAW files are H, Hf_sv_GW, O, Si_GW and Zr_sv. VASP's warning from BRMIX comes once, as a charged cell's run starts from neutral atoms' densities, and is harmless there. Where mixing didn't settle, a run went on by direct minimisation, and any error from FEXCP is that first try's.", "known_errors": "Against measurements, this study's HSE06 values (r²SCAN's at metals) were off on average by 0.32 eV (28.4%) in 55 shifts of atoms at interfaces or defects (with the right sign in 50 of the 51 of 0.3 eV or more), 0.33 eV (12.1%) in 16 shifts between layers (with the right sign in 16 of the 16 of 0.3 eV or more) and 0.42 eV (42% of a typical shift of 1 eV) in 38 lines counted from another element's or from a metal's Fermi level. Our marks are 25% with nine right signs in ten for each of the first two groups, and 0.5 eV for the third. By those, the first misses. Without GeO₂'s values, whose miss led us to change Ge's PAW file, the first group was 0.29 eV (26.6%) off, and the first misses. 49 more measured values have no calculated one. A measured peak's assignment to a bonding is itself often inferred, and some were measured on another shell, as Ga's and Ge's 3d. Of the shifts in the first two groups, O's 12 were 0.50 eV (32.1%) off. As a test of the frozen core, HSE06's shifts between gas molecules were set against all-electron ΔSCF in PySCF: O 1s was, on average over 15 shifts, 0.02 eV (1%) off; Zr 3d was, in one shift, 0.09 eV (4%) too large; Hf 4f was, on average over 3 shifts, 0.29 eV (21%) too large. In r²SCAN, a cell of twice the area moved six shifts in three clean stacks by up to 0.04 eV (4% of a shift of 1 eV), and a 4 × 4 mesh of k-points by up to 0.01. A shift between two layers includes this model's interface dipole. Its error can only be judged from the band offsets, which have the functional's own error too. Over this study's defects the size checks average 0.02, 0.03 and 0.07 eV at charges 0, ±1 and ±2 (about 9, 3 and 6% of the initial-state changes), though far-reaching forms have none. At ±3 and ±4, where few have one, the correction for the defect's images averages 0.4 eV (25%). No higher charge has one, so those are the least sure. ", "conventions": "A shift is positive where the binding energy is higher, and counts from a layer's mean line in the clean stack: O 1s, Zr 3d and Hf 4f from that of the orthorhombic Hf₀.₅Zr₀.₅O₂. A mean line is that of the layer's regular inner atoms, with their mean initial state and the mean screening of up to three of them. A shift's initial-state part is that of the core's Kohn–Sham level in the ground state, and its final-state part is the rest, which comes from how the hole is screened. Each binding energy is calculated as a difference from the same line in a gas, and put on an absolute scale by the measured O 1s at 539.9 eV in H₂O (as given in Huang, J. Chem. Theory Comput., 20, 7990, 2024). A shift uses no measured value. The valence edge of orthorhombic Hf₀.₅Zr₀.₅O₂ is its bulk's, at the layer's middle in the clean stack, in each functional's own bands, and a crystal's includes spin–orbit coupling. Its distance from this cell's last filled level is our DFT code's, with r²SCAN's for PBEsol. A measurement from the Fermi level is higher by that level's height over the edge. An IAO charge is an atom's charge in our DFT code's intrinsic atomic orbitals, in HSE06, without the hole. Atoms keep their numbers in the clean stack. A depth counts from the plane that divides two layers, which an interface's own atoms can lie on either side of. Interface 1 is orthorhombic Hf₀.₅Zr₀.₅O₂(100) under amorphous SiO₂. Interface 2 is orthorhombic Hf₀.₅Zr₀.₅O₂(100) over amorphous SiO₂. Added atoms follow the last. A change is an atom's binding energy with the defect, less its own in the clean stack. Places in Å count from the defect's centre, with z across the layers. A size check is what a cell of twice the area, relaxed again, would add to a line's initial-state part, going by the potential at that atom in our DFT code's HSE06. The values don't include it.", "mean_lines_of_the_clean_stack": [{"line": "Hf 4f", "layer": "orthorhombic Hf₀.₅Zr₀.₅O₂", "inner_atoms": 15, "of_which_a_hole_counts_in_the_mean": 3, "shift_eV": "the zero", "Hf 4f binding energy from the valence edge of orthorhombic Hf₀.₅Zr₀.₅O₂, less that of gaseous HfF₄ from the vacuum, eV": {"HSE06": -11.66, "r²SCAN": -10.88, "PBEsol": -10.62}, "standard_deviation_of_their_initial_state_shifts_in_PBEsol_eV": 0.1, "slope_of_the_layer's_initial_state_shifts_along_z_in_PBEsol_eV_per_nm": 0.14, "part of the line that is screening by the other layers, in the continuum model, eV": 0.06}, {"line": "Zr 3d", "layer": "orthorhombic Hf₀.₅Zr₀.₅O₂", "inner_atoms": 15, "of_which_a_hole_counts_in_the_mean": 3, "shift_eV": "the zero", "Zr 3d binding energy from the valence edge of orthorhombic Hf₀.₅Zr₀.₅O₂, less that of gaseous ZrF₄ from the vacuum, eV": {"HSE06": -11.93, "r²SCAN": -11.14, "PBEsol": -10.85}, "standard_deviation_of_their_initial_state_shifts_in_PBEsol_eV": 0.07, "slope_of_the_layer's_initial_state_shifts_along_z_in_PBEsol_eV_per_nm": 0.14, "part of the line that is screening by the other layers, in the continuum model, eV": 0.05}, {"line": "O 1s", "layer": "orthorhombic Hf₀.₅Zr₀.₅O₂", "inner_atoms": 46, "of_which_a_hole_counts_in_the_mean": 3, "shift_eV": "the zero", "O 1s binding energy from the valence edge of orthorhombic Hf₀.₅Zr₀.₅O₂, eV": {"HSE06": 527.29, "r²SCAN": 527.99, "PBEsol": 528.4}, "standard_deviation_of_their_initial_state_shifts_in_PBEsol_eV": 0.2, "slope_of_the_layer's_initial_state_shifts_along_z_in_PBEsol_eV_per_nm": 0.14, "part of the line that is screening by the other layers, in the continuum model, eV": 0.05}, {"line": "O 1s", "layer": "amorphous SiO₂", "inner_atoms": 40, "of_which_a_hole_counts_in_the_mean": 3, "shift_eV": {"HSE06": 1.84, "r²SCAN": 1.93, "PBEsol": 1.84}, "O 1s binding energy from the valence edge of orthorhombic Hf₀.₅Zr₀.₅O₂, eV": {"HSE06": 529.13, "r²SCAN": 529.92, "PBEsol": 530.24}, "standard_deviation_of_their_initial_state_shifts_in_PBEsol_eV": 0.16, "slope_of_the_layer's_initial_state_shifts_along_z_in_PBEsol_eV_per_nm": -0.28, "part of the line that is screening by the other layers, in the continuum model, eV": -0.11}], "the_same_atoms_in_the_clean_stack": [{"atom": "O93", "place": "3.0 Å into the orthorhombic Hf₀.₅Zr₀.₅O₂ from interface 2", "bonds_angstrom": {"Hf19": 2.123, "Hf8": 2.161, "Zr12": 2.165, "Zr3": 2.548}, "iao_charge": -0.81, "O 1s shift, eV": {"HSE06": 0.06, "r²SCAN": 0.06, "PBEsol": 0.06}, "parts_of_PBEsol's_shift_eV": {"initial_state": 0.05, "final_state": 0.01}}, {"atom": "Zr13", "place": "3.6 Å into the orthorhombic Hf₀.₅Zr₀.₅O₂ from interface 2", "bonds_angstrom": {"O87": 2.021, "O91": 2.051, "O72": 2.107, "O110": 2.135, "O122": 2.166, "O112": 2.244, "O64": 2.492}, "iao_charge": 1.6, "Zr 3d shift, eV": {"HSE06": -0.12, "r²SCAN": -0.11, "PBEsol": -0.11}, "parts_of_PBEsol's_shift_eV": {"initial_state": -0.16, "final_state": 0.05}}, {"atom": "Hf8", "place": "1.4 Å into the orthorhombic Hf₀.₅Zr₀.₅O₂ from interface 2", "bonds_angstrom": {"O136": 1.942, "O122": 2.081, "O111": 2.14, "O93": 2.161, "O261": 2.249, "O227": 2.276, "O110": 2.306}, "iao_charge": 1.54, "Hf 4f shift, eV": {"HSE06": -0.05, "r²SCAN": -0.03, "PBEsol": -0.03}, "parts_of_PBEsol's_shift_eV": {"initial_state": -0.14, "final_state": 0.11}}, {"atom": "Hf17", "place": "4.0 Å into the orthorhombic Hf₀.₅Zr₀.₅O₂ from interface 2", "bonds_angstrom": {"O96": 2.067, "O110": 2.104, "O89": 2.115, "O74": 2.133, "O59": 2.133, "O111": 2.209, "O64": 2.25}, "iao_charge": 1.54, "Hf 4f shift, eV": {"HSE06": -0.01, "r²SCAN": -0.01, "PBEsol": -0.01}, "parts_of_PBEsol's_shift_eV": {"initial_state": -0.03, "final_state": 0.02}}], "with_the_defect": [{"charge": "+1", "net_spin_moment_mu_B": 0, "Fermi levels at which our DFT code's HSE06 has it lowest of the charges that stayed at the defect, in eV over the valence edge of orthorhombic Hf₀.₅Zr₀.₅O₂ where that layer comes nearest, in a gap of 5.57 eV": [0.0, 3.95], "place": "4.0 Å into the orthorhombic Hf₀.₅Zr₀.₅O₂ from interface 2", "new_bonds_angstrom": {"O93–H262": 0.97}, "broken_bonds_angstrom": {"Zr3–O93": 3.06, "Hf10–O114": 3.09}, "atoms_with_a_hole": [{"atom": "O93", "which": "bonded to the added H", "place": "3.2 Å into the orthorhombic Hf₀.₅Zr₀.₅O₂ from interface 2", "bonds_angstrom": {"H262": 0.966, "Hf19": 2.209, "Hf8": 2.261, "Zr12": 2.39}, "iao_charge": -0.74, "O 1s shift, eV": {"HSE06": 2.22, "r²SCAN": 2.22, "PBEsol": 2.0}, "parts_of_PBEsol's_shift_eV": {"initial_state": 1.33, "final_state": 0.67}, "change_eV": {"HSE06": 2.17, "r²SCAN": 2.15, "PBEsol": 1.95}, "parts_of_PBEsol's_change_eV": {"initial_state": 1.28, "final_state": 0.67}, "size_check_eV": 0.03}, {"atom": "Zr13", "which": "3.0 Å from the defect's centre", "place": "3.6 Å into the orthorhombic Hf₀.₅Zr₀.₅O₂ from interface 2", "bonds_angstrom": {"O87": 2.031, "O91": 2.051, "O72": 2.106, "O122": 2.155, "O110": 2.165, "O112": 2.229, "O64": 2.497}, "iao_charge": 1.61, "Zr 3d shift, eV": {"HSE06": 0.08, "r²SCAN": 0.07, "PBEsol": 0.06}, "parts_of_PBEsol's_shift_eV": {"initial_state": 0.02, "final_state": 0.04}, "change_eV": {"HSE06": 0.2, "r²SCAN": 0.18, "PBEsol": 0.16}, "parts_of_PBEsol's_change_eV": {"initial_state": 0.18, "final_state": -0.02}, "size_check_eV": -0.03}, {"atom": "Hf8", "which": "2.7 Å from the defect's centre", "place": "1.3 Å into the orthorhombic Hf₀.₅Zr₀.₅O₂ from interface 2", "bonds_angstrom": {"O136": 1.929, "O122": 2.097, "O111": 2.14, "O261": 2.189, "O110": 2.236, "O227": 2.243, "O93": 2.261}, "iao_charge": 1.55, "Hf 4f shift, eV": {"HSE06": 0.21, "r²SCAN": 0.21, "PBEsol": 0.18}, "parts_of_PBEsol's_shift_eV": {"initial_state": 0.07, "final_state": 0.11}, "change_eV": {"HSE06": 0.26, "r²SCAN": 0.24, "PBEsol": 0.21}, "parts_of_PBEsol's_change_eV": {"initial_state": 0.2, "final_state": 0.01}, "size_check_eV": 0.02}, {"atom": "Hf17", "which": "2.7 Å from the defect's centre", "place": "4.0 Å into the orthorhombic Hf₀.₅Zr₀.₅O₂ from interface 2", "bonds_angstrom": {"O96": 2.05, "O89": 2.095, "O59": 2.109, "O110": 2.117, "O74": 2.158, "O111": 2.251, "O64": 2.266}, "iao_charge": 1.53, "Hf 4f shift, eV": {"HSE06": 0.2, "r²SCAN": 0.19, "PBEsol": 0.17}, "parts_of_PBEsol's_shift_eV": {"initial_state": 0.16, "final_state": 0.01}, "change_eV": {"HSE06": 0.21, "r²SCAN": 0.2, "PBEsol": 0.18}, "parts_of_PBEsol's_change_eV": {"initial_state": 0.19, "final_state": -0.01}, "size_check_eV": 0.0}], "near_atoms_angstrom": {"H262": [0.0, 0.0, 0.0], "O93": [-0.35, 0.49, -0.76], "O74": [1.62, 0.34, 1.05], "O52": [-1.01, 1.01, 1.73], "O64": [0.52, -1.92, 1.34], "Zr12": [1.5, 1.94, -0.31], "Hf19": [-2.36, 0.84, 0.09], "O111": [2.01, 0.12, -1.57], "O87": [-2.2, -1.27, 0.47], "O110": [0.81, -2.21, -1.25], "Hf17": [2.31, -1.43, 0.04], "Hf8": [0.29, -0.55, -2.66], "Hf28": [0.18, -0.36, 2.72], "Zr13": [-1.1, -2.74, -0.38], "O122": [-1.42, -1.68, -2.23], "O86": [0.2, 3.29, 0.48], "O114": [-2.25, 2.34, -1.21]}, "PBEsol's initial-state changes of the near atoms' lines, with no hole, eV": {"O93 1s": 1.28, "O74 1s": 0.27, "O52 1s": 0.17, "O64 1s": 0.17, "Zr12 3d": 0.21, "Hf19 4f": 0.05, "O111 1s": 0.22, "O87 1s": 0.13, "O110 1s": 0.2, "Hf17 4f": 0.19, "Hf8 4f": 0.2, "Hf28 4f": 0.12, "Zr13 3d": 0.18, "O122 1s": 0.11, "O86 1s": 0.14, "O114 1s": 0.19}}, {"charge": "−1", "net_spin_moment_mu_B": 0, "Fermi levels at which our DFT code's HSE06 has it lowest of the charges that stayed at the defect, in eV over the valence edge of orthorhombic Hf₀.₅Zr₀.₅O₂ where that layer comes nearest, in a gap of 5.57 eV": [3.96, 5.57], "place": "3.4 Å into the orthorhombic Hf₀.₅Zr₀.₅O₂ from interface 2", "new_bonds_angstrom": {"Hf8–H262": 2.01, "Zr13–H262": 1.98, "Hf17–H262": 2.46}, "atoms_with_a_hole": [{"atom": "O93", "which": "2.1 Å from the defect's centre", "place": "3.0 Å into the orthorhombic Hf₀.₅Zr₀.₅O₂ from interface 2", "bonds_angstrom": {"Hf19": 2.102, "Zr12": 2.111, "Zr3": 2.225, "Hf8": 2.329}, "iao_charge": -0.78, "O 1s shift, eV": {"HSE06": -0.19, "r²SCAN": -0.19, "PBEsol": -0.13}, "parts_of_PBEsol's_shift_eV": {"initial_state": -0.13, "final_state": 0.0}, "change_eV": {"HSE06": -0.25, "r²SCAN": -0.25, "PBEsol": -0.19}, "parts_of_PBEsol's_change_eV": {"initial_state": -0.18, "final_state": -0.01}, "size_check_eV": -0.02}, {"atom": "Zr13", "which": "bonded to the added H", "place": "3.6 Å into the orthorhombic Hf₀.₅Zr₀.₅O₂ from interface 2", "bonds_angstrom": {"H262": 1.985, "O87": 2.071, "O91": 2.12, "O122": 2.131, "O72": 2.147, "O110": 2.161, "O112": 2.351, "O64": 2.443}, "iao_charge": 1.5, "Zr 3d shift, eV": {"HSE06": -0.76, "r²SCAN": -0.69, "PBEsol": -0.65}, "parts_of_PBEsol's_shift_eV": {"initial_state": -0.55, "final_state": -0.1}, "change_eV": {"HSE06": -0.64, "r²SCAN": -0.58, "PBEsol": -0.54}, "parts_of_PBEsol's_change_eV": {"initial_state": -0.39, "final_state": -0.15}, "size_check_eV": 0.05}, {"atom": "Hf8", "which": "bonded to the added H", "place": "1.5 Å into the orthorhombic Hf₀.₅Zr₀.₅O₂ from interface 2", "bonds_angstrom": {"O136": 1.942, "H262": 2.011, "O122": 2.05, "O111": 2.114, "O261": 2.258, "O93": 2.329, "O227": 2.387, "O110": 2.534}, "iao_charge": 1.45, "Hf 4f shift, eV": {"HSE06": -0.55, "r²SCAN": -0.51, "PBEsol": -0.48}, "parts_of_PBEsol's_shift_eV": {"initial_state": -0.44, "final_state": -0.04}, "change_eV": {"HSE06": -0.5, "r²SCAN": -0.48, "PBEsol": -0.45}, "parts_of_PBEsol's_change_eV": {"initial_state": -0.31, "final_state": -0.14}, "size_check_eV": 0.03}, {"atom": "Hf17", "which": "bonded to the added H", "place": "4.0 Å into the orthorhombic Hf₀.₅Zr₀.₅O₂ from interface 2", "bonds_angstrom": {"O110": 2.09, "O96": 2.106, "O89": 2.145, "O74": 2.151, "O59": 2.164, "O111": 2.173, "O64": 2.211, "H262": 2.462}, "iao_charge": 1.51, "Hf 4f shift, eV": {"HSE06": -0.26, "r²SCAN": -0.24, "PBEsol": -0.23}, "parts_of_PBEsol's_shift_eV": {"initial_state": -0.2, "final_state": -0.03}, "change_eV": {"HSE06": -0.24, "r²SCAN": -0.22, "PBEsol": -0.22}, "parts_of_PBEsol's_change_eV": {"initial_state": -0.17, "final_state": -0.05}, "size_check_eV": 0.01}], "near_atoms_angstrom": {"H262": [0.0, 0.0, 0.0], "Zr13": [-0.86, -1.78, 0.17], "Hf8": [0.32, 0.37, -1.95], "O93": [-0.36, 2.03, -0.47], "O110": [1.12, -1.68, -0.69], "O122": [-1.3, -0.87, -1.71], "O64": [0.66, -1.11, 1.95], "O87": [-2.1, -0.38, 1.07], "Hf17": [2.32, -0.56, 0.6], "O111": [2.09, 0.95, -0.95], "O74": [1.71, 1.21, 1.65], "Hf19": [-2.16, 1.69, 0.56], "O52": [-0.88, 1.89, 2.27], "Zr12": [1.49, 2.78, 0.22], "Hf28": [0.29, 0.52, 3.23], "O136": [-0.65, 1.7, -2.98], "O261": [1.18, -1.3, -3.21]}, "PBEsol's initial-state changes of the near atoms' lines, with no hole, eV": {"Zr13 3d": -0.39, "Hf8 4f": -0.31, "O93 1s": -0.18, "O110 1s": -0.39, "O122 1s": -0.04, "O64 1s": -0.02, "O87 1s": -0.2, "Hf17 4f": -0.17, "O111 1s": -0.12, "O74 1s": -0.18, "Hf19 4f": 0.01, "O52 1s": -0.14, "Zr12 3d": -0.17, "Hf28 4f": -0.08, "O136 1s": -0.27, "O261 1s": -0.35}}], "agreement_of_the_functionals_on_the_changes": {"margin": 0.1, "all methods": {"on_each_atom's_sign": {"agree": 8, "disagree": 0}, "on_each_pair's_order": {"agree": 23, "disagree": 0, "too_close_to_tell": 5}}, "r²SCAN against HSE06": {"on_each_atom's_sign": {"agree": 8, "disagree": 0}, "on_each_pair's_order": {"agree": 23, "disagree": 0, "too_close_to_tell": 5}, "mean_difference": 0.00375, "mean_absolute_difference_as_percent_of_the_mean_size": 3.8, "mean_absolute_difference_in_changes_between_atoms_as_percent_of_their_mean_size": 3.5}, "PBEsol against HSE06": {"on_each_atom's_sign": {"agree": 8, "disagree": 0}, "on_each_pair's_order": {"agree": 23, "disagree": 0, "too_close_to_tell": 5}, "mean_difference": -0.0138, "mean_absolute_difference_as_percent_of_the_mean_size": 12.8, "mean_absolute_difference_in_changes_between_atoms_as_percent_of_their_mean_size": 12.3}}, "median minutes for one hole on 32 CPUs, with each functional starting from the last one's orbitals": {"PBEsol": 6.9, "r²SCAN": 7.1, "HSE06": 40.1}, "run_times": ["single points of the ground state in VASP, in PBEsol, then r²SCAN, then HSE06, 3 runs (261 to 262 atoms): 4,007 to 6,824 s each on 32 vCPUs (AMD EPYC).", "single points with a core hole in VASP, in PBEsol, then r²SCAN, then HSE06, 24 runs (261 to 262 atoms): 2,379 to 4,614 s each on 32 vCPUs (AMD EPYC, Intel Xeon)."]}